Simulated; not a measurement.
{"formula": "AlTaO4", "space_group": "Pbcn", "property": "Seebeck coefficient against doping and temperature", "of": {"carriers": "electrons"}, "method": {"name": "Boltzmann equation at a constant relaxation time, on HSE06's bands with spin–orbit coupling, as our own script fitted them to its levels and r²SCAN's", "program": "The DFT code and BoltzTraP2 26.3.1", "known_error": "In our only tests with gaps over 1 eV in r²SCAN, on three oxides and TiCoSb, whose gaps reach 2.2 eV, it fell short of all 14 measured coefficients, typically by a third. Our checks add no k-points between the lines that a note describes, so a value can occasionally be off by several times what they show, above all where many bands cross near an edge, as in a supercell."}, "notes": ["Each mass is that of one parabolic band with as many electrons and the same conductivity or Seebeck coefficient.", "The values without an axis are for grains of all orientations side by side.", "While one sign of carrier conducts, the coefficient depends on how the relaxation time changes with energy, and not on its length. The second set of values has scattering in proportion to the density of states, which in doped crystals missed measurements by more, nearly always falling short, and sometimes had the wrong sign.", "The highest power factor is sought among the dopings of 10¹⁷ to 10²¹ per cm³ that give the coefficient the carriers' own sign, and leave the Fermi level within 0.5 eV of the gap.", "Doping only moves the Fermi level in the static crystal's bands, which is crude at 10²¹ per cm³. Phonon drag and polarons are left out, and whether the crystal can be so doped or so heated isn't calculated.", "The remaining notes are on the crystal's structure and ground state.", "In a wide-gap oxide of Ti, V, Nb, Ta, Mo or W, the gap in r²SCAN is typically 0 to 15% below the measured edge of absorption, by our tests."], "structure": {"cell": {"a": 4.473, "b": 11.287, "c": 4.758}, "sites": [["Al", "4c", 0, 0.0652, 0.25], ["Ta", "4c", 0, 0.3319, 0.25], ["O", "8d", 0.2261, 0.1873, 0.081], ["O", "8d", 0.2329, 0.0574, 0.577]], "relaxed_in": "r²SCAN", "starting_structure": "a measured one from the Crystallography Open Database"}, "values": {"net_doping_per_cm3": [1e+18, 1e+19, 1e+20, 1e+21], "seebeck_coefficient_microvolt_per_K": {"300 K": [-604, -406, -217, -63], "600 K": [-687, -489, -292, -109], "900 K": [-732, -534, -337, -147]}, "seebeck_coefficient_with_scattering_by_density_of_states_microvolt_per_K": {"300 K": [-538, -342, -163, -40], "600 K": [-636, -438, -244, -68], "900 K": [-684, -486, -289, -99]}, "seebeck_coefficient_by_axis_microvolt_per_K": {"a": {"300 K": [-611, -414, -224, -67], "600 K": [-696, -498, -302, -120], "900 K": [-744, -545, -348, -159]}, "b": {"300 K": [-601, -403, -210, -67], "600 K": [-686, -488, -292, -116], "900 K": [-735, -537, -340, -152]}, "c": {"300 K": [-600, -403, -215, -59], "600 K": [-681, -483, -286, -98], "900 K": [-724, -526, -328, -136]}}, "conductivity_over_relaxation_time_1e18_per_ohm_m_s": {"300 K": [0.025, 0.25, 2.5, 20], "600 K": [0.021, 0.21, 2.0, 17], "900 K": [0.016, 0.16, 1.6, 13]}, "conductivity_over_relaxation_time_by_axis_1e18_per_ohm_m_s": {"a": {"300 K": [0.022, 0.22, 2.2, 19], "600 K": [0.019, 0.19, 1.9, 17], "900 K": [0.016, 0.16, 1.6, 14]}, "b": {"300 K": [0.015, 0.15, 1.4, 10], "600 K": [0.012, 0.12, 1.1, 9.4], "900 K": [0.0092, 0.092, 0.9, 7.6]}, "c": {"300 K": [0.039, 0.39, 3.8, 31], "600 K": [0.031, 0.31, 3.1, 24], "900 K": [0.024, 0.24, 2.3, 19]}}, "fermi_level_above_the_conduction_band_bottom_eV": {"300 K": [-0.11, -0.05, 0.01, 0.14], "600 K": [-0.29, -0.17, -0.05, 0.12], "900 K": [-0.49, -0.32, -0.13, 0.08]}, "conductivity_mass_in_electron_masses": {"300 K": [1.1, 1.1, 1.1, 1.4], "600 K": [1.4, 1.4, 1.4, 1.7], "900 K": [1.7, 1.7, 1.8, 2.1]}, "seebeck_mass_in_electron_masses": {"300 K": [2.3, 2.4, 2.4, 2.1], "600 K": [2.2, 2.2, 2.2, 2.0], "900 K": [2.1, 2.1, 2.1, 2.0]}, "highest_power_factor_over_relaxation_time_1e10_W_per_m_K2_s": {"300 K": 13, "600 K": 24, "900 K": 30}, "doping_at_that_power_factor_per_cm3": {"300 K": 3e+20, "600 K": 4e+20, "900 K": 6e+20}, "seebeck_coefficient_at_that_power_factor_microvolt_per_K": {"300 K": -149, "600 K": -173, "900 K": -183}, "gap_of_these_bands_eV": 4.98}, "ground_state": {"method": "r²SCAN", "program": "dft", "energy_above_hull_meV_per_atom": 0, "magnetic_order": "none"}, "notes_on_the_results": {"notes": ["The bands are r²SCAN's, corrected by a fit to HSE06's own levels at 38 k-points. Near the edges the fit misses a point that is left out of it by about 4 meV, on average.", "The bands have a gap of 4.98 eV, against a gap of 3.89 eV in r²SCAN with spin–orbit coupling.", "Within 0.3 eV of their bottom, the conduction bands have minima at a point near k = (0, 0, 0.44) (2 valleys), at Γ (one valley, 0.02 eV higher) and at a point near k = (0, 0.5, 0.36) (2 valleys, 0.22 eV higher). Here k is in the reciprocal axes of the conventional cell. Valleys with a barrier of under 15 meV between them count as one. Where two bands cross, the interpolation can make the crossing look like a valley.", "The sums count the calculated bands' states within 1.2 eV of the band edges, with BoltzTraP2's limit on the Fermi function's argument (fd._FD_XMAX) set to 60. For the second set, our script finds the mean squared velocity at each energy in bins of 0.005 meV, on up to eight randomly shifted k-meshes.", "BoltzTraP2 interpolated the bands from 446 k-points that symmetry leaves distinct, and misses further points near the edges by about 3 meV. The crystal's lattice planes lie up to 11.3 Å apart, so each k-point near a band edge was put on a line of 12 across the zone, at right angles to those planes. As a check, the sums were repeated with lines of half as many, and with a Fourier series that is smoother from one line to the next, each time with other random shifts. That changes the given tables of Seebeck coefficients and conductivities by 1% or less, with a coefficient's size taken as at least 86 μV/K and at most 500."]}, "run_times": {"this_property": ["r²SCAN+SOC single point with band energies, 9 runs (24 atoms, 40 k-points): from 48 s (bands at 40 k-points) to 5.0 min (bands at 68 k-points) on 16 vCPUs, summing to 26 min.", "Gaussian-process model of a hybrid's correction to the bands, 3 runs: 2 to 3 s each on 4 vCPUs (Intel Xeon), summing to 7 s.", "HSE06+SOC single point with band energies, 3 runs (24 atoms, 18 k-points, light settings): from 7.0 min (bands at 12 k-points) to 16 min (bands at 9 k-points) on 16 vCPUs (AMD EPYC), summing to 38 min.", "BoltzTraP2, band interpolation and Boltzmann transport, 3 runs (24 atoms, 20 bands): from 54 s (446 irreducible k-points) to 56 s (302 irreducible k-points) on 4 vCPUs (Intel Xeon), summing to 2.7 min.", "BoltzTraP2, band interpolation and search for valleys (24 atoms, 20 bands, 249 irreducible k-points): 5 s on 4 vCPUs (Intel Xeon).", "Together these used 17 vCPU-hours."]}}